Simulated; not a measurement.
{"formula": "La2AuIn3", "space_group": "Pmm2", "property": "electric field gradients and quadrupole couplings", "method": {"name": "r²SCAN", "program": "dft", "known_error": "These runs use the DFT code's usual PAW data, as the ground state did."}, "notes": ["The gradients are for atoms at rest. Vzz is the tensor's principal value of largest size. A coupling is the size of eQVzz/h, for the isotope's tabulated quadrupole moment Q (Stone, IAEA, INDC(NDS)-0833, 2021). A site's number counts its element's sites in the structure's order.", "Spin–orbit coupling is left out, which can move the gradients at and beside Au and In. In our tests it moved some heavy elements' by next to nothing, and Bi's in Bi₂Se₃ by over half.", "The gradients are those of the magnetic state, whose order, uneven filling of the orbitals or slight distortion can give a site a gradient or an asymmetry that the structure's symmetry forbids. Where it makes a site's atoms differ, the largest is given. An NQR line leaves out the hyperfine field of that order, which would split it."], "caution": "Some of these results are doubtful; see the notes after them.", "values": {"sites": {"La1": {"Vzz_1e21_V_per_m2": -1.46, "asymmetry": 0.1, "isotope": "139La", "quadrupole_coupling_size_MHz": 7.26, "highest_NQR_line_MHz": 1.55}, "La2": {"Vzz_1e21_V_per_m2": -2.02, "asymmetry": 0.17, "isotope": "139La", "quadrupole_coupling_size_MHz": 10.1, "highest_NQR_line_MHz": 2.15}, "Au": {"Vzz_1e21_V_per_m2": 40.3, "asymmetry": 0.13, "Vzz_axis": "along a", "isotope": "197Au", "quadrupole_coupling_size_MHz": 533, "highest_NQR_line_MHz": 267}, "In1": {"Vzz_1e21_V_per_m2": 8.49, "asymmetry": 0.62, "isotope": "115In", "quadrupole_coupling_size_MHz": 159, "highest_NQR_line_MHz": 25.6}, "In2": {"Vzz_1e21_V_per_m2": 8.53, "asymmetry": 0.97, "isotope": "115In", "quadrupole_coupling_size_MHz": 159, "highest_NQR_line_MHz": 24.4}, "In3": {"Vzz_1e21_V_per_m2": 8.04, "asymmetry": 0.27, "isotope": "115In", "quadrupole_coupling_size_MHz": 150, "highest_NQR_line_MHz": 24.9}}}, "structure": {"cell": {"a": 3.932, "b": 4.902, "c": 8.506}, "sites": [["La", "1a", 0, 0, 0], ["La", "1b", 0, 0.5, 0.4787], ["Au", "1c", 0.5, 0, 0.3192], ["In", "1c", 0.5, 0, 0.6472], ["In", "1d", 0.5, 0.5, 0.1603], ["In", "1d", 0.5, 0.5, 0.8218]], "relaxed_in": "r²SCAN", "starting_structure": "a calculated one from the Alexandria database"}, "ground_state": {"method": "r²SCAN", "program": "dft", "energy_above_hull_meV_per_atom": 25, "magnetic_order": "ferromagnetic", "kind_of_order_is_decided_in_this_method": false}, "notes_on_the_results": {"notes": ["By Löwdin's projections in the DFT code, Au's d orbitals hold 9.61 electrons, and dxy + dx²−y² − (dxz + dyz)/2 − dz² is −0.06, with z along the axis of Vzz. These counts move charge from anions to cations, so they compare only between sites with like neighbours, and to about 0.03 electron. A positive imbalance makes Vzz more positive, but uneven p orbitals, which aren't counted, often outweigh it.", "The gradient at Au is less sure than the known error says. Those of linear gold(I) were 11 to 38% too small, and those of square-planar gold(III) up to 1.9 mm/s off, most of all where the measured one is near zero.", "At La1, La2, In1, In2 and In3, a coarser mesh of k-points may change the gradient by up to a quarter, or by 0.04 × 10²¹ V/m² where it is small.", "Where the asymmetry is near 1, Vzz's sign and axis say little.", "The remaining notes are on the crystal's structure and ground state.", "The magnetic order is undecided, since a rougher run with opposed spins, which are slight within the atomic spheres, ended near or below parallel spins and wasn't followed up. DFT often gives a metal weak moments that the real one lacks, so this one's may not be real."]}, "run_times": {"this_property": ["r²SCAN single point with electric field gradients (6 atoms, 2,352 k-points, spin-polarised): 4.2 min on 16 vCPUs (Intel Xeon).", "r²SCAN single point with electric field gradients on a coarser k-mesh as a check (6 atoms, 1,188 k-points, spin-polarised): 12 min on 4 vCPUs (Intel Xeon).", "r²SCAN single point (6 atoms, 504 k-points, spin-polarised): 2.8 min on 4 vCPUs (AMD EPYC).", "Together these used 2.1 vCPU-hours."]}}